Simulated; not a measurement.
{"reaction": "Hf(NCO)(OMe)3 → Hf(OMe)3 + NCO", "what": "Loss of NCO from (isocyanato)trimethoxohafnium as a radical, in the gas", "ligands": {"NCO": "isocyanato", "OMe": "methoxo"}, "about": "Each species is calculated as one uncharged molecule in vacuum, in its lowest form found, whatever its form in a real solid, liquid or vapour. Molecules are chosen to fill series, and some have never been made.", "series": ["Loss of NCO from M(NCO)(OMe)3 as a radical, in the gas", "Loss of X from Hf(OMe)3X as a radical, in the gas", "Loss of NCO from Hf(NCO)Z3 as a radical, in the gas"], "method": {"program": "The DFT code, in Gaussian basis sets, with all electrons and scalar relativity (X2C).", "structures": "Shapes, conformers and spins were searched with the learned potential OrbMol-v2. The lowest few of each spin were then relaxed in PBE0-D3(BJ), which also gave the harmonic vibrations. That used x2c-TZVPPall on C and H, and the energies' basis on other atoms.", "energies": "Single points on those structures, each with a search for lower electronic states, in x2c-TZVPPall (quadruple zeta from K on) with added diffuse functions, and with no counterpoise correction. Open shells are unrestricted, and so is a singlet where that lowers it. Each species has the spin that is lowest in ωB97M-V, which is the main method. ωB97M(2) is a double hybrid. Its second-order term can fail badly for a partly filled d shell, above all in the first row.", "CCSD(T)": "On restricted Hartree–Fock orbitals, in x2c-TZVPPall, plus MP2's change on going to x2c-QZVPPall with added diffuse functions. Hf to Hg instead have cc-pwCVTZ-PP and cc-pwCVQZ-PP, with core potentials. The valence is correlated, with any shells just under it, and the rest is frozen. It isn't extrapolated to a complete basis.", "thermal_terms": "An ideal gas at 1 bar, of rigid rotors with PBE0-D3(BJ)'s unscaled harmonic vibrations. The entropy of modes under about 100 cm⁻¹ is damped by Grimme's formula. Only one conformer counts, so entropies and free energies of floppy molecules are rough. All the methods share these terms, and the spin–orbit shift.", "charges_and_bond_orders": "Intrinsic charges and spin populations come from the DFT code's own form of intrinsic atomic orbitals, and bond orders are Wiberg–Mayer indices in similar orbitals.", "spin_orbit_coupling": "Its shift is that of self-consistent two-component PBE0, in a triple-zeta basis with spin–orbit core potentials on heavy atoms. A light degenerate radical has its first-order lowering instead, and a free F, Cl or Br atom has its hydride's shift plus that lowering (an atom's from the DFT code's built-in PBE atom)."}, "check_against_measurements": "This reaction counts as unchecked, as the check had too few cases like it. On 30 measured transition metals' bond enthalpies (nearly all to F, Cl or methyl, and none of them to Zr or Hf), ωB97M-V is off by a mean of 18 kJ/mol (4.8%), and passes the marks that were set beforehand.", "check_of_the_search": "Of 139 random reactions that were searched again, with 2.5 times the effort and other random starts, 0 of 263 species and 2 of 32 saddles came out over 4 kJ/mol lower. The largest fall in a barrier was 41 kJ/mol (13%). The reaction enthalpies moved by a mean of 0.1 kJ/mol (0.04%). That leaves out 1 whose repeat hadn't ended.", "products_less_reactants": {"enthalpy_at_298_K_kJ_per_mol": {"ωB97M-V": 527.0, "PBE0-D3(BJ)": 518.5, "r²SCAN-D4": 512.1, "ωB97M(2)": 529.5, "CCSD(T)": 528.9}, "agreement": "The 5 values agree on its sign. They span 17 kJ/mol, or 3% of ωB97M-V's.", "its_parts_kJ_per_mol": {"ωB97M-V electronic energy": 535.9, "spin–orbit shift": -0.5, "PBE0-D3(BJ) zero-point energy": -9.6, "heating to 298 K": 1.3}, "PBE0-D3(BJ)_entropy_at_298_K_J_per_mol_K": 182, "ωB97M-V_Gibbs_energy_at_1_bar_kJ_per_mol": {"298 K": 473, "500 K": 433, "700 K": 394}, "D3(BJ)_dispersion's_part_of_PBE0's_value_kJ_per_mol": 7.6}, "the_broken_bond_in_PBE0-D3(BJ)": {"ligand": "NCO", "distances_Å": {"Hf–N": 2.055}, "bond_order": 0.75, "relaxed_force_constant_N_per_m": 285, "ligand's_intrinsic_charge_e": -0.5, "ligand's_Bader_charge_e": -0.73, "electronic_energy_to_part_the_unrelaxed_fragments_kJ_per_mol": 549, "their_relaxation_afterwards_kJ_per_mol": {"the rest": -20, "the ligand": -2}}, "ceilings_on_the_rate": {"method": "A rough ceiling, as no path was searched: the equilibrium constant, times the rate at which the two products would rejoin if every collision of hard spheres 5 Å across did so, and at most kT/h. A barrier to rejoining, a change of spin or the need to line up makes the real rate lower, perhaps by powers of ten. It's the forward rate alone, in the high-pressure limit, so a small molecule at a reactor's pressure can be far slower, and a surface far faster. The rates aren't checked against measurements, and an error of 10 kJ/mol changes one 8-fold at 300 °C. The methods share their entropies, whose error can be tenfold too, and isn't in the spread.", "200 °C": {"log10_of_the_rate_per_s": {"ωB97M-V": -38.6, "PBE0-D3(BJ)": -37.7, "r²SCAN-D4": -37.0, "ωB97M(2)": -38.9, "CCSD(T)": -38.8}, "spread_across_methods_in_powers_of_ten": 1.9, "in_ωB97M-V": {"set_by": "the products' parting", "ΔH_kJ_per_mol": 526, "log10_of_the_prefactor_of_exp(−ΔH/RT)_per_s": 19.4}}, "300 °C": {"log10_of_the_rate_per_s": {"ωB97M-V": -28.4, "PBE0-D3(BJ)": -27.7, "r²SCAN-D4": -27.1, "ωB97M(2)": -28.7, "CCSD(T)": -28.6}, "spread_across_methods_in_powers_of_ten": 1.6, "in_ωB97M-V": {"set_by": "the products' parting", "ΔH_kJ_per_mol": 525, "log10_of_the_prefactor_of_exp(−ΔH/RT)_per_s": 19.4}}, "400 °C": {"log10_of_the_rate_per_s": {"ωB97M-V": -21.3, "PBE0-D3(BJ)": -20.6, "r²SCAN-D4": -20.1, "ωB97M(2)": -21.5, "CCSD(T)": -21.4}, "spread_across_methods_in_powers_of_ten": 1.4, "in_ωB97M-V": {"set_by": "the products' parting", "ΔH_kJ_per_mol": 524, "log10_of_the_prefactor_of_exp(−ΔH/RT)_per_s": 19.4}}}, "species": [{"species": "Hf(NCO)(OMe)3", "name": "(isocyanato)trimethoxohafnium", "formula": "C4H9HfNO4", "spin": "singlet", "starts_relaxed": {"by the learned potential": 32, "by DFT, until clearly higher": 1}, "in_PBE0-D3(BJ)": {"bonds_to_the_centre": [{"ligand": "NCO", "count": 1, "distances_Å": {"Hf–N": 2.055}, "bond_order": 0.75, "relaxed_force_constant_N_per_m": 285, "ligand's_intrinsic_charge_e": -0.5}, {"ligand": "OMe", "count": 3, "distances_Å": {"Hf–O": 1.902}, "bond_order": 1.02, "relaxed_force_constant_N_per_m": 428, "ligand's_intrinsic_charge_e": -0.36}], "angles_degrees": {"N–Hf–O": [109], "O–Hf–O": [110]}, "centre's_charge_e": {"intrinsic": 1.58, "Bader": 2.68}, "dipole_moment_D": 4.5, "highest_filled_level_eV": -7.95, "orbital_gap_eV": 7.5, "zero_point_energy_kJ_per_mol": 361.0, "entropy_at_298_K_J_per_mol_K": 532, "strongest_harmonic_infrared_bands_[cm⁻¹,km/mol]": [[1223, 1322], [1268, 260], [2352, 1989], [3014, 320], [3084, 192]], "atoms_Å": "Hf 0.000 0.000 0.000; O -3.497 -0.678 2.620; C -2.571 -0.499 1.928; N -1.624 -0.316 1.220; C -0.332 -1.633 -2.833; O -0.247 -0.969 -1.617; H -0.371 -0.919 -3.662; H 0.534 -2.286 -2.980; H -1.236 -2.249 -2.868; C 2.769 -1.019 1.446; O 1.566 -0.607 0.892; H 3.454 -0.173 1.558; H 3.250 -1.771 0.813; H 2.603 -1.459 2.434; C 0.335 3.194 -0.699; O 0.138 1.861 -0.369; H 0.427 3.315 -1.782; H -0.509 3.800 -0.356; H 1.247 3.578 -0.230"}}, {"species": "Hf(OMe)3", "name": "trimethoxohafnium", "formula": "C3H9HfO3", "spin": "doublet", "⟨S²⟩_in_ωB97M-V": 0.751, "starts_relaxed": {"by the learned potential": 32, "by DFT, until clearly higher": 1}, "in_PBE0-D3(BJ)": {"bonds_to_the_centre": [{"ligand": "OMe", "count": 3, "distances_Å": {"Hf–O": 1.909}, "bond_order": 1.01, "relaxed_force_constant_N_per_m": 411, "ligand's_intrinsic_charge_e": -0.38}], "angles_degrees": {"O–Hf–O": [120]}, "centre's_charge_e": {"intrinsic": 1.15, "Bader": 2.07}, "centre's_intrinsic_spin_population": 1.04, "dipole_moment_D": 0.01, "highest_filled_level_eV": -4.47, "orbital_gap_eV": 3.16, "zero_point_energy_kJ_per_mol": 324.6, "entropy_at_298_K_J_per_mol_K": 483, "strongest_harmonic_infrared_bands_[cm⁻¹,km/mol]": [[174, 31], [493, 152], [1222, 1393], [3010, 346], [3079, 203]], "atoms_Å": "Hf 0.000 0.000 0.000; C -3.050 -1.047 0.682; O -1.767 -0.606 0.394; H -3.733 -0.807 -0.138; H -3.430 -0.573 1.593; H -3.061 -2.131 0.830; C 1.439 -0.848 -2.841; O 0.834 -0.495 -1.644; H 0.697 -1.205 -3.563; H 2.171 -1.646 -2.682; H 1.959 0.009 -3.280; C 1.607 1.897 2.164; O 0.934 1.097 1.252; H 0.916 2.586 2.661; H 2.382 2.488 1.666; H 2.087 1.282 2.932"}}, {"species": "NCO", "name": "the neutral radical of the isocyanato ligand", "formula": "CNO", "smiles": "[N]=C=O", "spin": "doublet", "⟨S²⟩_in_ωB97M-V": 0.764}], "run_times": ["search over shapes, conformers and spins, with the learned potential OrbMol-v2, 3 runs (3 to 19 atoms): 10 to 153 s each on 4 vCPUs (AMD EPYC).", "PBE0-D3(BJ) relaxations and vibrations, in the DFT code, 2 runs (16 to 19 atoms): 288 to 410 s each on 8 vCPUs (AMD EPYC).", "single points in four functionals, with PBE0's charges and bond orders, in the DFT code, 2 runs (16 to 19 atoms): 140 to 175 s each on 8 vCPUs (AMD EPYC).", "PBE0-D3(BJ) relaxations and vibrations, in the DFT code (3 atoms): 67 s on 4 vCPUs (Intel Xeon).", "single points in four functionals, with PBE0's charges and bond orders, in the DFT code (3 atoms): 20 s on 4 vCPUs (AMD EPYC).", "PBE0 single points without and with spin–orbit coupling, in the DFT code, 2 runs (16 to 19 atoms): 23 to 48 s each on 8 vCPUs (AMD EPYC).", "CCSD(T) in a triple-zeta basis, and MP2 in a quadruple-zeta one, in the DFT code, 2 runs (16 to 19 atoms): 655 to 1,003 s each on 32 vCPUs (AMD EPYC).", "CCSD(T) in a triple-zeta basis, and MP2 in a quadruple-zeta one, in the DFT code, in which at least one calculation stopped for want of memory (16 atoms): 110 s on 16 vCPUs (AMD EPYC).", "PBE0 single points without and with spin–orbit coupling, in the DFT code (3 atoms): 14 s on 4 vCPUs (AMD EPYC).", "CCSD(T) in a triple-zeta basis, and MP2 in a quadruple-zeta one, in the DFT code (3 atoms): 20 s on 4 vCPUs (AMD EPYC).", "PBE0-D3(BJ) single points of the two unrelaxed fragments, in the DFT code (16 atoms): 17 s on 8 vCPUs (AMD EPYC)."]}